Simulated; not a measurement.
{"formula": "Pd5TlTe", "space_group": "P4/mmm", "property": "Bader charges", "method": {"name": "r²SCAN, with Bader's analysis of the density", "program": "our DFT code", "known_error": "In our tests on over 100 crystals, our DFT code's and VASP's mean charges of an element differed by 0.01 e in the median, and by about 0.3 e at most, in perchlorates, where our DFT code's match a calculation with all the electrons."}, "notes": ["A Bader charge is not an oxidation state: in a salt it's usually smaller, and in an alloy it also counts how the atoms share the space.", "Our own script averages the atoms' charges, and gives any maximum of the density on a bond between two like atoms of a non-metal or metalloid to those atoms.", "Electrons between the atoms, as in an electride, count as an atom's unless the density has a maximum there.", "The values leave out spin–orbit coupling."], "structure": {"cell": {"a": 4.118, "c": 7.378}, "sites": [["Pd", "1a", 0, 0, 0], ["Pd", "4i", 0, 0.5, 0.2705], ["Tl", "1c", 0.5, 0.5, 0], ["Te", "1b", 0, 0, 0.5]], "relaxed_in": "r²SCAN", "starting_structure": "a calculated one from the Alexandria database"}, "values": {"mean_charges_e": {"Pd": -0.15, "Tl": 0.45, "Te": 0.28}, "mean_basin_volumes_Å3": {"Pd": 17.4, "Tl": 17.7, "Te": 20.4}}, "ground_state": {"method": "r²SCAN", "program": "our DFT code", "energy_above_hull_meV_per_atom": 0, "magnetic_order": "none"}, "run_times": {"this_property": ["Our DFT code, r²SCAN single point with Bader charges (7 atoms, 720 k-points): 27 s on 4 vCPUs (Intel Xeon)."]}}